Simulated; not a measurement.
{"formula": "Sr12RhPd6", "space_group": "R-3", "property": "orbital make-up of the electronic states", "method": {"name": "r²SCAN, with Löwdin's projections of the states", "program": "our DFT code", "known_error": "In our tests on 61 crystals, our DFT code and VASP agreed within 0.05 eV on a centre and 1 point on a share nine times in ten, but another choice of orbitals often changes a share by 10 to 60% of itself, and typically moves a centre by 0.1 eV, or by 0.3 for an early metal's d and 0.7 for a metal's p."}, "notes": ["Our DFT code projects the states on free atoms' orbitals, made orthogonal by Löwdin's method, and our own script averages over energy, so counts and shares are approximate.", "A shell's centre is the mean energy of the middle 80% of its filled states, over all its element's atoms, and its marks are the means around their 10% and 90% points. Its count includes its share of the bonds, so a formally empty shell has one too.", "Energies are from the Fermi level, and states are counted down to −12 eV. A shell may have gaps between its marks, so its centre is a mean and needn't be a level. Weight in a distant band can pull a mark far out, and the centre too.", "Densities of states are of both spins, and are converged to about 5%, except beside narrow peaks and in dips. Those at the Fermi level are averaged over about 0.1 eV, so beside a steep edge they take in its tail.", "The rest of the states lies in shells that aren't named, such as most elements' outer s, or in no orbital, as between the atoms. Most metals' empty p shells aren't projected on, so their neighbours' counts and shares take in part of that weight.", "The empty d shell of Sr is projected on for the shares, and not for the counts.", "The d shell of Sr is wide enough to take in part of the neighbours' states, so its weight at the Fermi level can be too high."], "values": {"filled_shells": {"Rh 4d": {"electrons_per_atom": 9.2, "centre_eV": -1.55, "lower_mark_eV": -1.8, "upper_mark_eV": -1.4}, "Pd 4d": {"electrons_per_atom": 9.8, "centre_eV": -2.52, "lower_mark_eV": -2.7, "upper_mark_eV": -2.3}}, "states_at_the_fermi_level_per_eV_per_atom": 0.53, "mean_states_per_eV_per_atom_in_ranges_from_the_fermi_level": {"−1.5 to 0 eV": 0.52, "−0.3 to 0 eV": 0.79, "0 to 0.3 eV": 0.4, "0 to 1.5 eV": 0.56}, "shares_at_the_fermi_level_percent": {"Sr 4d": 60, "Pd 4d": 4, "Rh 4d": 1, "the rest": 35}, "states_at_the_fermi_level_per_eV_per_atom_of_its_element": {"Sr 4d": 0.51, "Rh 4d": 0.14, "Pd 4d": 0.061}}, "structure": {"cell": {"a": 13.564, "c": 12.644}, "sites": [["Sr", "18f", 0.0242, 0.2117, 0.391], ["Sr", "18f", 0.0344, 0.1968, 0.88], ["Rh", "3a", 0, 0, 0], ["Pd", "18f", 0.0412, 0.2631, 0.6441]], "relaxed_in": "r²SCAN", "starting_structure": "a calculated one from the Alexandria database"}, "ground_state": {"method": "r²SCAN", "program": "our DFT code", "energy_above_hull_meV_per_atom": 84, "magnetic_order": "none"}, "notes_on_the_results": {"notes": ["Within 1.5 eV of the Fermi level the density of states, per eV and atom and averaged over about 0.1 eV, is highest (1.42) at −1.45 eV. It stays above half of that from −1.83 to −1.27 eV, which reaches beyond those 1.5 eV. Unaveraged, it is under 0.002, as in a gap or a very light band, from about −1.21 to −0.91 eV."]}, "run_times": {"this_property": ["Our DFT code, r²SCAN single point with density of states, 2 runs (19 atoms, 4×4×4 k-mesh, 8×8×8 k-mesh for the density of states): 2.6 to 3.2 min each on 16 vCPUs (Intel Xeon).", "Of these, the runs added for the analysis of the shells (methods run: r²SCAN) used 51 vCPU-minutes.", "Of these, the runs added for the analysis of the Fermi level (methods run: r²SCAN) used 42 vCPU-minutes.", "A calculation may also rest on runs that weren't added for it."]}}